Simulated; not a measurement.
{"formula": "K2Cd(SeO3)2", "space_group": "R-3m", "property": "point defect", "of": {"defect": "K on Cd's site"}, "method": {"name": "HSE06 supercell at one k-point, with the atoms held where r²SCAN left them after a search in PBEsol, and corrected for its size", "program": "VASP 6.6.1, with our DFT code for the band gap and the permittivities, and pydefect 0.10.1 for the correction", "known_error": "This sort of defect wasn't checked systematically, but donors' levels deeper than 0.1 eV were 0.3 eV from measured ones on average, and anion vacancies' 0.5 eV; it binds localised holes less deeply than our study in r²SCAN, by up to 2 eV in the widest gaps."}, "notes": ["Charges from +1 to −1 were calculated, in a supercell of 66 atoms whose images lie 10.7 Å apart. There, at one mean-value k-point, away from Γ, VASP relaxed ten defect structures with PBEsol, and then, with r²SCAN, the best at each charge that the defect held. A relaxation stops, often at its first step in the second functional, once it is predicted to gain under 4 meV more in the first or 8 meV in the second, and that gain is counted. One that runs out of steps may have up to 50 meV left. The size correction (after Kumagai and Oba) uses a static permittivity of 5.0 to 10.4 by axis.", "Only the nearest neighbours are listed, so longer bonds may be left out.", "The remaining notes are on the crystal's structure and ground state.", "The gap in r²SCAN is typically 20 to 30% too narrow, by our tests."], "caution": "Some of these results are doubtful; see the notes after them.", "structure": {"cell": {"a": 5.699, "c": 18.914}, "sites": [["K", "6c", 0, 0, 0.196], ["Cd", "3a", 0, 0, 0], ["Se", "6c", 0, 0, 0.3762], ["O", "18h", 0.1561, 0.8439, 0.5861]], "relaxed_in": "r²SCAN", "starting_structure": "a measured one from the Crystallography Open Database"}, "values": {"host_band_gap_eV": 5.47, "stable_charges": [0, -1], "further_charges_may_be_stable": true, "transition_levels": [{"charges": "0/-1", "above_valence_band_eV": null, "below_conduction_band_eV": null}]}, "ground_state": {"method": "r²SCAN", "program": "our DFT code", "energy_above_hull_meV_per_atom": 0, "magnetic_order": "none"}, "notes_on_the_results": {"notes": ["VASP then ran HSE06 on two of the defect's structures and on the perfect cell, with the atoms held. Those are the states that were stable in r²SCAN or might become so, and the hybrid hasn't tested any other charge. The valence-band top is the perfect cell's highest level, moved by r²SCAN's step from its k-point to the true top, and the gap of 5.5 eV is HSE06's by our DFT code.", "As the Fermi level rises through the gap, the defect's charge goes from 0 to −1. (0/−1) isn't settled: at a charge of 0, the study in r²SCAN, with self-interaction taken out, traps its hole, and the hybrid binds it less than that study does, and by under 0.6 eV if at all, on a structure from that study. It isn't known whether the defect can turn positive.", "Counting from the valence-band top, the study from r²SCAN's energies, in the same gap, has (0/−1) at 1.37 eV. That study's energy at a charge of 0 isn't plain r²SCAN's, whose self-interaction tends to spread a carrier. The trapped hole's energy is taken from its orbital, as calculated in the same structure without that carrier.", "At a charge of −1, it has 6 O at 2.63 Å, where Cd had 6 O at 2.32 Å.", "With self-interaction taken out, the study in r²SCAN traps a hole 1.37 eV from the valence-band top, at a charge of 0. Methods can differ by half an eV or more on such a carrier, even on one structure.", "These further numbers aren't settled. A state at a charge of 0 isn't counted, since a carrier is bound less than in r²SCAN with its self-interaction taken out. If it is counted, then by HSE06's own states, at 0 and −1, (0/−1) lies 0.56 eV above the valence-band top.", "No starting structure put a second hole into the first one's distortion, so a state with two may lie lower than any here, which would deepen its level or add one.", "HSE06 often makes so wide a gap too narrow, by a few tenths of an eV or, in the widest, by over 2 eV, so levels may lie further from one edge or both than is given, and one just inside the true gap may be missed."]}, "run_times": {"this_property": ["Our DFT code, r²SCAN single point (11 atoms, 4×4×4 k-mesh): 6 s on 4 vCPUs (Intel Xeon).", "Our DFT code, HSE06 single point with band energies (11 atoms, 36 k-points, bands at 3 k-points): 32 s on 16 vCPUs (Intel Xeon).", "Our DFT code, r²SCAN single point with band energies (11 atoms, 100 k-points, bands at 4 k-points): 9 s on 4 vCPUs (Intel Xeon).", "Our DFT code, r²SCAN DFPT Γ-point phonons, permittivity and Born charges with their ground state (11 atoms, 4×4×4 k-mesh, further k-points of its own for the field's response): 27 s on 16 vCPUs (Intel Xeon).", "pydefect, finite-size charge corrections, 13 runs: 2 to 3 s each on 4 vCPUs, summing to 29 s.", "Its runs, timed or not, include those on the perfect crystal, and the semilocal search for the defect's structures."]}}